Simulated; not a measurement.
{"reaction": "[Bi(C₂H₃O₂)(H₂O)₆]²⁺ ⇌ [Bi(C₂H₃O₂)(OH)(H₂O)₄]⁺ + H₂O + H⁺", "what": "Loss of a proton from Bi(III) with 1 × acetate, at a net charge of +2", "ligand": {"name": "acetate", "as_a_neutral_molecule": "C₂H₄O₂", "SMILES_without_its_movable_protons,_and_with_its_donors_numbered": "[O-:1]C(C)=[O:2]"}, "about": "An equilibrium in water at 25 °C and infinite dilution, of the sort that decides what wet etches, cleans and polishes dissolve and keep in solution. A complex here has one central atom, and is given in its lowest form found, with whatever number of bound waters that has. Ions and ligands are crossed to fill series, so many of these species would really precipitate, polymerise or react further, or form too slowly to be seen, and none of that is considered.", "series": ["Loss of a proton from M(III) with 1 × acetate, at a net charge of +2", "Loss of a proton from Bi(III) with 1 × L, at a net charge of +2", "Loss of a proton from Bi(III) with n × acetate, at a net charge of +3 − n", "Loss of a proton from Bi(III) with 1 × acetate, at a net charge of q"], "method": {"solvent": "There are two models of the water, both inside a continuum. The fuller one gives each solute 12 explicit outer waters, beyond any that are bound to its centre. The other has no outer waters. The continuum has no hydrogen bonds, and hydrates small or highly charged ions too weakly, so without outer waters a reaction that neutralises charge is often too favourable by many powers of ten.", "structures": "The learned potential OrbMol-v2, with a cheap continuum and corrections from DFT, searched the number of bound waters, the donors, the protons' places, the shape and the conformation. The lowest forms were then relaxed in B3LYP-D4 by PySCF, in C-PCM water with SMD's radii, with def2-SVP on H to F, def2-TZVP on heavier atoms (less the main groups' f functions), and diffuse functions on N, chalcogens and halogens. They were ranked by their free energy in ωB97M-V, the main method, less 8 kJ/mol for each bound water, which is our estimate of its gain from outer waters. The lowest was given outer waters, as were any close second and any likely form with one or two more bound waters, which may last only among outer ones. The lowest of those was then taken, by that method and the potential's vibrations, or by DFT's own where those were in doubt. It's used in every method. The model with no outer waters uses the form from which that cluster was begun, which needn't be its own lowest. Except under its clusters, a species is described below as it is with no outer waters.", "outer_waters": "The learned potential searched about 250 arrangements of the outer waters on that form, and B3LYP-D4 relaxed the whole of the likeliest cluster in which the solute keeps its protons and ligands. Its vibrations are from one-sided differences of DFT's forces, less the potential's estimate of their anharmonic error. A solute X has the chemical potential of X(H₂O)₁₂, less that of (H₂O)₁₂ at a twelfth of the liquid's concentration. One minimum so stands for the liquid's many arrangements. Bound waters may come off as it relaxes, which leaves more than 12 outer ones, and those further ones are subtracted at water's own chemical potential. The solute's conformation isn't searched again among the waters, so it may keep an inner hydrogen bond that they would really open. A free ligand, or an ion with only water's ligands, usually has the mean of two or three independent searches. Any CCSD(T) value with outer waters is ωB97M-V's, plus what CCSD(T) changes in the reaction without them, in which each proton is for this counted as H₃O⁺ less H₂O. There is none if a species has another form among the waters.", "free_energies": "All methods share the terms for nuclear motion: a rigid rotor with B3LYP-D4's unscaled harmonic vibrations, from differences of its forces, with Grimme's free-rotor entropy for modes under about 100 cm⁻¹. Small imaginary wavenumbers, which waters' nearly free turns often give, count as real. The terms include the spin's multiplicity and the symmetry number, which for a complex and its clusters is that of its donors on the nearest ideal polyhedron, halved if it's chiral and its ligand isn't. A linear complex has the whole molecule's, if that is larger. Other forms, conformers and orbital degeneracy aren't counted. Solutes are at 1 mol/L, and water is the pure liquid.", "energies": "Final energies are single points by PySCF, in the def2-TZVPD basis with density fitting, in SMD's continuum of water at 25 °C, with SMD18's radii for Br and I and at least 2 Å for each metal. Elements past Kr have def2's scalar-relativistic core potentials, and there is no other relativity, no spin–orbit coupling and no counterpoise correction. The second continuum is C-PCM, with 1.2 times the van der Waals radii (1.32 Å for H, and at least 2.4 Å for metals) and no surface tensions. The values in a vacuum are on the same structures. There most ions with two or more negative charges don't bind their last electrons, which only the basis holds in. CCSD(T) is a composite estimate of its basis limit in a vacuum, with ωB97M-V's solvation energy added: Hartree–Fock in quadruple zeta, MP2's correlation extrapolated from triple and quadruple zeta (both by PySCF), and Psi4's DLPNO-CCSD(T) less its local MP2 in triple zeta, with its normal cut-offs, but for a tight one on pairs and looser ones on triples. The bases are jun-cc-pV(n+d)Z for H, B to F and Al to Cl, cc-pwCVnZ for the d block, and aug-cc-pwCVnZ less its highest diffuse shell for the heavier p block, with core potentials from Cu on. The d block's outer cores and the heavier p block's d shells are correlated, and other cores are frozen. On 14 small reactions of ours, the local approximation was 0.014 eV (0.6% of their mean size) from canonical CCSD(T) on average, and at most 0.04 eV (3%), and bound every complex a little too weakly.", "water": "With outer waters, a water molecule's chemical potential is the step from (H₂O)₁₂ to (H₂O)₁₃, by the means of about 16 searches of each. Without them, it's that of one molecule in the continuum, at 55.34 mol/L.", "protons": "With outer waters, the proton's chemical potential is calculated, as the step from (H₂O)₁₂ to H⁺(H₂O)₁₂. Without them it isn't calculated: its hydration free energy is −1112.5 kJ/mol, which Tissandier and colleagues derived from measurements (as given by Kelly, Cramer and Truhlar, J. Phys. Chem. B 111, 408).", "properties": "Charges, spins and Wiberg's bond orders are of ωB97M-V's orbitals in SMD, in intrinsic atomic orbitals that are built on the free atoms' Hartree–Fock orbitals. The frontier levels are that calculation's too, where the lowest empty one is often a diffuse state, and the dipole is about the centre of mass.", "tests": "Of 464 species that were searched again with twice the starts, 13 came out over 14 kJ/mol lower with outer waters, which is 2.5 powers of ten in a constant, and 13 as much higher. The largest fall was 25 kJ/mol. Of 925 searches of outer waters on ions that had several, 1 ended over 25 kJ/mol above their middle one, or the lower of two. Such a stray is left out, but wouldn't be noticed in a complex with a ligand, which nearly always has only one. In 189 reactions with no outer waters, ωB97M-V/def2-QZVPPD was 2.9 kJ/mol from the main method on average (4.2% of their free energies' mean size). In 189 reactions with no outer waters, ωB97M-V by Psi4 was 0.9 kJ/mol from the main method on average (1.3% of their free energies' mean size).", "runs": "The runs below include those on rival forms, whose warnings needn't apply to the forms that are used."}, "doubts": ["Some of these results are doubtful; see the notes after them."], "results": [{"model": "with 12 outer waters", "equation": "[Bi(C₂H₃O₂)(H₂O)₆]²⁺ ⇌ [Bi(C₂H₃O₂)(OH)(H₂O)₄]⁺ + H₂O + H⁺", "known_error": "Against 183 pKa values of complexes and oxoacids that were measured, or follow from measured constants, ωB97M-V's values with 12 outer waters were 1.6 powers of ten off on average (26% of their mean size), with a mean error of −0.3. The other methods' average misses were: PBE0-D3(BJ) 2.2, r²SCAN-D4 2.6, CCSD(T) 2.1 (on 81). Between like-charged cases that differ only in the ion or the ligand, the 1548 changes were off by 55% of their measured mean size, and 90% of the 1221 of a power of ten or more had the right sign. Within one oxidation state, the 563 changes were off by 80% of their measured mean size, and 85% of the 362 of a power of ten or more had the right sign. The check of ωB97M-V, whose marks were 2 powers of ten, 50% and 85%, was missed. For the 27 with this case's charges, the mean error was −0.4, with a standard deviation of 1.6. For the 4 with this ion, the mean error was +0.4. Too few have this ligand to give an error for those.", "scatter": "Independent searches of one solute's outer waters scatter by about 6 kJ/mol, which here is a standard deviation of about 1.4 in the value.", "pKa": {"ωB97M-V": 2.3, "PBE0-D3(BJ)": 0.6, "r²SCAN-D4": 0.5, "CCSD(T)": 1.9}, "agreement": "The 4 methods agree in sign, and span 1.8, or 78% of ωB97M-V's value. They share the structures and the model of the water, whose errors aren't in that spread."}, {"model": "with no outer waters", "equation": "[Bi(C₂H₃O₂)(H₂O)₆]²⁺ ⇌ [Bi(C₂H₃O₂)(OH)(H₂O)₄]⁺ + H₂O + H⁺", "known_error": "Against 184 pKa values of complexes and oxoacids that were measured, or follow from measured constants, ωB97M-V's values with no outer waters were 3.7 powers of ten off on average (61% of their mean size), with a mean error of −1.6. The other methods' average misses were: PBE0-D3(BJ) 3.7, r²SCAN-D4 3.6, LC-ωPBE-D3(BJ) 3.8, CCSD(T) 4.3 (on 98). Between like-charged cases that differ only in the ion or the ligand, the 1583 changes were off by 91% of their measured mean size, and 87% of the 1256 of a power of ten or more had the right sign. Within one oxidation state, the 564 changes were off by 118% of their measured mean size, and 85% of the 363 of a power of ten or more had the right sign. The check of ωB97M-V, whose marks were 2 powers of ten, 50% and 85%, was missed. For the 27 with this case's charges, the mean error was −3.1, with a standard deviation of 2.6. For the 4 with this ion, the mean error was −2.9. Too few have this ligand to give an error for those.", "pKa": {"ωB97M-V": -1.1, "PBE0-D3(BJ)": 1.0, "r²SCAN-D4": 0.6, "LC-ωPBE-D3(BJ)": 0.7, "CCSD(T)": 0.1}, "agreement": "The 5 methods differ in sign, and span 2.1, or 191% of ωB97M-V's value. They share the structures and the model of the water, whose errors aren't in that spread.", "in_another_continuum": {"ωB97M-V in C-PCM": -3.1}}], "free_energy's_parts_kJ_per_mol": {"ωB97M-V energy in a vacuum": 663.3, "ωB97M-V SMD solvation": 512.3, "the protons' cited hydration": -1112.5, "B3LYP-D4 nuclear motion, with spin and symmetry": -69.5, "total with no outer waters": -6.5, "ωB97M-V change to the model with outer waters": 19.7, "total with 12 outer waters": 13.3}, "second_search": {"about": "The species were searched again, with twice the starts and other random numbers, and their outer waters once more. The record's other values are the first search's.", "equation": "[Bi(C₂H₃O₂)(H₂O)₆]²⁺ ⇌ [Bi(C₂H₃O₂)(OH)(H₂O)₃]⁺ + 2 H₂O + H⁺", "ωB97M-V's pKa": {"with 12 outer waters": 2.4, "with no outer waters": -3.4}, "ωB97M-V_free_energy_above_the_first_search's_form_with_no_outer_waters_kJ_per_mol": {"[Bi(C₂H₃O₂)(H₂O)₆]²⁺": -0.1, "[Bi(C₂H₃O₂)(OH)(H₂O)₄]⁺": -12.8}}, "species": [{"species": "[Bi(C₂H₃O₂)(H₂O)₆]²⁺", "spin": "singlet", "coordination_number": 8, "shape": "dodecahedral", "bonds_to_the_centre": [{"donor": "carboxyl O of C₂H₃O₂", "B3LYP-D4_lengths_Å": [2.41, 2.479], "ωB97M-V_bond_orders": [0.32, 0.26]}, {"donor": "H₂O", "B3LYP-D4_lengths_Å": [2.485, 2.519, 2.536, 2.55, 2.562, 2.638], "ωB97M-V_bond_orders": [0.25, 0.23, 0.22, 0.21, 0.2, 0.17]}], "ωB97M-V_charges_e": {"Bi": 1.81, "C₂H₃O₂": -0.6, "H₂O, on average": 0.13}, "most_positive_proton": {"on": "O", "ωB97M-V_charge_e": 0.435, "B3LYP-D4_bond_length_Å": 0.972}, "ωB97M-V_levels_eV": {"highest filled": -10.418, "lowest empty": 0.414}, "ωB97M-V_dipole_D": 10.81, "ωB97M-V_SMD_solvation_energy_kJ_per_mol": -901.6, "CCSD_T1_diagnostic": 0.0139, "B3LYP-D4_zero_point_energy_kJ_per_mol": 508.7, "symmetry_number": 1, "searched": {"relaxations by the learned potential": 528, "constitutions ranked by DFT": 68, "forms that DFT began to relax": 14}, "other_forms": [{"form": "[Bi(C₂H₃O₂)(H₂O)₅]²⁺", "spin": "singlet", "shape": "capped trigonal prismatic", "donors": {"carboxyl O of C₂H₃O₂": 2, "H₂O": 5}, "free_energy_above_it_with_no_outer_waters_kJ_per_mol": {"ωB97M-V": 0.6, "PBE0-D3(BJ)": 1.8, "r²SCAN-D4": 3.6, "LC-ωPBE-D3(BJ)": -1.3}}, {"form": "[Bi(C₂H₃O₂)(H₂O)₇]²⁺", "spin": "singlet", "shape": "square antiprismatic", "donors": {"carboxyl O of C₂H₃O₂": 1, "H₂O": 7}, "free_energy_above_it_with_no_outer_waters_kJ_per_mol": {"ωB97M-V": 17.0, "PBE0-D3(BJ)": 15.7, "r²SCAN-D4": 14.7, "LC-ωPBE-D3(BJ)": 20.2}}], "B3LYP-D4_harmonic_wavenumbers_cm⁻¹": "70i 45i 21 33 46 55 61 64 64 68 72 80 86 94 99 104 129 147 147 162 173 188 204 206 221 232 239 289 357 400 401 412 423 433 459 470 494 520 527 537 588 617 694 972 1018 1050 1349 1394 1421 1476 1524 1564 1565 1565 1566 1568 1571 3048 3135 3175 3736 3738 3740 3741 3742 3744 3815 3818 3819 3820 3820 3824", "B3LYP-D4_atoms_Å": "Bi 0.000 0.000 0.000; O 1.043 0.605 -2.167; C 2.187 0.214 -1.785; C 3.368 0.254 -2.709; O 2.320 -0.250 -0.602; H 4.285 0.487 -2.151; H 3.208 0.977 -3.519; H 3.484 -0.750 -3.149; O -0.538 -1.893 -1.517; O 0.868 0.628 2.314; O -2.083 -0.650 1.482; O -1.958 0.851 -1.416; O 0.398 2.485 0.112; O 0.661 -2.182 1.110; H -2.890 -0.695 0.943; H 1.527 1.341 2.293; H -1.208 -1.658 -2.181; H -0.107 2.918 0.821; H -2.467 1.539 -0.956; H 1.622 -2.243 1.239; H 1.313 -0.121 2.745; H -0.905 -2.652 -1.032; H 0.123 2.927 -0.709; H -1.649 1.270 -2.237; H 0.277 -2.259 2.000; H -2.265 0.036 2.145", "forms_compared_with_outer_waters": {"about": "Each is from its own search, and as DFT left it. Their free energies are by ωB97M-V and the learned potential's vibrations, and are unsure by about 10 kJ/mol. ", "forms": [{"form": "[Bi(C₂H₃O₂)(H₂O)₆]²⁺", "spin": "singlet", "shape": "dodecahedral", "donors": {"carboxyl O of C₂H₃O₂": 2, "H₂O": 6}, "free_energy_kJ_per_mol": 0}, {"form": "[Bi(C₂H₃O₂)(H₂O)₇]²⁺", "spin": "singlet", "shape": "square antiprismatic", "donors": {"carboxyl O of C₂H₃O₂": 1, "H₂O": 7}, "free_energy_kJ_per_mol": 11}]}, "its_clusters_with_outer_waters": [{"hydrogen_bonds_given_to_the_outer_waters": 12, "hydrogen_bonds_taken_from_them": 5, "ωB97M-V_charge_on_them_e": 0.54, "B3LYP-D4_bonds_to_the_centre_Å": {"carboxyl O of C₂H₃O₂": [2.457, 2.619], "H₂O": [2.454, 2.514, 2.535, 2.571, 2.573, 2.578]}, "ωB97M-V_chemical_potential_less_that_with_no_outer_waters_kJ_per_mol": -13.8}], "the_first_cluster's_B3LYP-D4_atoms_Å": "Bi 0.000 0.000 0.000; O 1.161 0.613 -2.266; C 2.303 0.455 -1.752; C 3.554 0.792 -2.509; O 2.395 0.029 -0.548; H 4.364 0.098 -2.245; H 3.865 1.806 -2.207; H 3.374 0.788 -3.591; O -0.279 -1.899 -1.529; O 0.569 0.931 2.328; O -1.957 -0.778 1.410; O -2.086 0.900 -1.219; O 0.334 2.547 -0.154; O 0.815 -1.952 1.359; H -2.440 -1.517 0.957; H 1.548 1.070 2.299; H -1.171 -1.810 -1.960; H -0.183 2.935 0.586; H -2.645 1.234 -0.474; H 1.795 -1.949 1.506; H 0.412 0.218 2.996; H -0.336 -2.746 -1.013; H -0.112 2.860 -0.976; H -1.827 1.699 -1.744; H 0.452 -1.816 2.271; H -2.577 -0.012 1.418; O -3.910 -1.708 -4.823; H -3.319 -1.411 -5.533; H -4.718 -1.183 -4.945; O 3.393 -1.758 2.255; H 4.180 -2.171 1.869; H 3.524 -0.784 2.164; O -2.814 -1.491 -2.309; H -2.733 -0.543 -2.053; H -3.208 -1.526 -3.213; O -3.262 1.624 1.129; H -4.151 1.928 1.365; H -2.621 2.233 1.572; O 0.181 -1.249 3.905; H -0.599 -1.457 4.439; H 0.977 -1.572 4.402; O -0.597 -4.031 0.143; H -0.096 -3.455 0.759; H -1.534 -3.759 0.248; O 3.259 0.949 1.842; H 3.136 0.807 0.876; H 3.929 1.642 1.940; O -3.130 -2.821 0.048; H -3.171 -2.424 -0.857; H -4.030 -3.111 0.261; O -1.085 3.097 -2.459; H -1.580 3.906 -2.658; H -0.563 2.868 -3.271; O -1.154 3.015 2.145; H -1.120 3.727 2.801; H -0.533 2.313 2.454; O 2.574 -2.051 4.875; H 2.974 -2.039 3.973; H 2.627 -2.975 5.165; O 0.560 2.168 -4.397; H 0.865 1.516 -3.718; H 0.133 1.639 -5.087"}, {"species": "[Bi(C₂H₃O₂)(OH)(H₂O)₄]⁺", "spin": "singlet", "coordination_number": 6, "shape": "pentagonal pyramidal", "bonds_to_the_centre": [{"donor": "carboxyl O of C₂H₃O₂", "B3LYP-D4_lengths_Å": [2.36], "ωB97M-V_bond_orders": [0.35]}, {"donor": "OH", "B3LYP-D4_lengths_Å": [2.12], "ωB97M-V_bond_orders": [0.72]}, {"donor": "H₂O", "B3LYP-D4_lengths_Å": [2.44, 2.556, 2.582, 2.609], "ωB97M-V_bond_orders": [0.29, 0.2, 0.19, 0.18]}], "ωB97M-V_charges_e": {"Bi": 1.77, "C₂H₃O₂": -0.63, "H₂O, on average": 0.1, "OH": -0.54}, "most_positive_proton": {"on": "O", "ωB97M-V_charge_e": 0.43, "B3LYP-D4_bond_length_Å": 0.972}, "ωB97M-V_levels_eV": {"highest filled": -10.43, "lowest empty": 0.617}, "ωB97M-V_dipole_D": 10.03, "ωB97M-V_SMD_solvation_energy_kJ_per_mol": -358.5, "CCSD_T1_diagnostic": 0.0144, "B3LYP-D4_zero_point_energy_kJ_per_mol": 417.4, "symmetry_number": 1, "searched": {"relaxations by the learned potential": 176, "constitutions ranked by DFT": 27, "forms that DFT began to relax": 9}, "other_forms": [{"form": "[Bi(C₂H₃O₂)(OH)(H₂O)₃]⁺", "spin": "singlet", "shape": "pentagonal pyramidal", "donors": {"carboxyl O of C₂H₃O₂": 2, "H₂O": 3, "OH": 1}, "free_energy_above_it_with_no_outer_waters_kJ_per_mol": {"ωB97M-V": -13.7, "PBE0-D3(BJ)": -11.2, "r²SCAN-D4": -10.4, "LC-ωPBE-D3(BJ)": -15.0}}, {"form": "[Bi(C₂H₃O₂)(OH)(H₂O)₂]⁺", "spin": "singlet", "shape": "square pyramidal", "donors": {"carboxyl O of C₂H₃O₂": 2, "OH": 1, "H₂O": 2}, "free_energy_above_it_with_no_outer_waters_kJ_per_mol": {"ωB97M-V": -11.2, "PBE0-D3(BJ)": -9.6, "r²SCAN-D4": -5.6, "LC-ωPBE-D3(BJ)": -15.1}}], "B3LYP-D4_harmonic_wavenumbers_cm⁻¹": "24 31 35 47 59 64 80 90 100 106 130 138 151 154 165 168 177 193 206 221 263 298 384 403 434 446 475 495 499 508 522 604 633 664 863 936 1021 1043 1046 1338 1405 1415 1429 1546 1559 1571 1580 1600 2908 3045 3128 3165 3717 3742 3748 3772 3785 3806 3820 3826", "B3LYP-D4_atoms_Å": "Bi 0.000 0.000 0.000; O -0.776 2.127 -0.666; C -0.256 3.094 -1.335; C -1.065 4.368 -1.385; O 0.853 3.026 -1.916; H -0.619 5.097 -2.074; H -1.106 4.800 -0.372; H -2.098 4.143 -1.688; O 1.639 0.579 -1.712; O -0.413 -1.605 2.015; O 1.199 0.987 1.443; O 1.933 -1.707 0.122; O -1.997 0.785 1.389; H 1.305 1.921 1.197; H 2.551 0.485 -1.390; H 0.424 -1.950 2.369; H 1.613 -2.601 0.332; H -2.260 1.603 0.930; H 1.470 1.568 -1.852; H -0.827 -1.138 2.760; H 2.531 -1.477 0.853; H -2.766 0.194 1.327", "forms_compared_with_outer_waters": {"about": "Each is from its own search, and as DFT left it. Their free energies are by ωB97M-V and the learned potential's vibrations, and are unsure by about 10 kJ/mol. ", "forms": [{"form": "[Bi(C₂H₃O₂)(OH)(H₂O)₄]⁺", "spin": "singlet", "shape": "pentagonal pyramidal", "donors": {"carboxyl O of C₂H₃O₂": 1, "H₂O": 4, "OH": 1}, "free_energy_kJ_per_mol": 0}, {"form": "[Bi(C₂H₃O₂)(OH)(H₂O)₃]⁺", "spin": "singlet", "shape": "pentagonal pyramidal", "donors": {"carboxyl O of C₂H₃O₂": 2, "H₂O": 3, "OH": 1}, "free_energy_kJ_per_mol": 5}, {"form": "[Bi(C₂H₃O₂)(OH)(H₂O)₆]⁺", "spin": "singlet", "shape": "dodecahedral", "donors": {"carboxyl O of C₂H₃O₂": 1, "H₂O": 6, "OH": 1}, "free_energy_kJ_per_mol": 19}]}, "its_clusters_with_outer_waters": [{"hydrogen_bonds_given_to_the_outer_waters": 8, "hydrogen_bonds_taken_from_them": 4, "ωB97M-V_charge_on_them_e": 0.23, "B3LYP-D4_bonds_to_the_centre_Å": {"carboxyl O of C₂H₃O₂": [2.488], "OH": [2.13], "H₂O": [2.431, 2.536, 2.538, 2.583]}, "ωB97M-V_chemical_potential_less_that_with_no_outer_waters_kJ_per_mol": -10.2}], "the_first_cluster's_B3LYP-D4_atoms_Å": "Bi 0.000 0.000 0.000; O -0.420 2.372 -0.624; C -0.217 3.077 -1.674; C -0.520 4.553 -1.570; O 0.229 2.608 -2.754; H -0.399 5.053 -2.539; H 0.165 5.005 -0.836; H -1.544 4.700 -1.195; O 0.927 0.170 -2.240; O 0.086 -1.481 2.056; O 1.714 0.870 0.919; O 1.506 -1.964 -0.562; O -1.620 0.943 1.778; H 2.194 1.485 0.308; H 1.909 0.041 -2.212; H 0.911 -2.020 2.097; H 2.253 -1.660 -1.120; H -1.574 1.931 1.797; H 0.734 1.107 -2.546; H 0.093 -0.919 2.866; H 1.922 -2.367 0.238; H -1.293 0.687 2.668; O -2.642 5.811 1.584; H -3.531 5.645 1.937; H -2.310 6.559 2.106; O 2.491 -2.745 1.848; H 2.880 -3.555 2.210; H 3.098 -1.994 2.065; O 3.532 -0.619 -2.065; H 3.808 -0.173 -2.904; H 4.112 -0.229 -1.371; O -1.012 3.581 1.725; H -0.781 3.332 0.798; H -1.592 4.376 1.678; O 1.240 2.553 2.968; H 1.409 1.915 2.223; H 0.441 3.041 2.663; O 3.743 -0.376 2.094; H 2.938 0.089 1.722; H 3.902 0.020 2.964; O -0.105 0.387 4.044; H 0.428 1.202 3.874; H -0.284 0.356 4.995; O 3.344 2.605 -0.444; H 4.114 2.007 -0.316; H 3.366 3.251 0.302; O 5.118 0.527 -0.083; H 6.083 0.447 -0.076; H 4.797 0.167 0.780; O 4.153 0.937 -4.235; H 3.679 0.717 -5.051; H 3.710 1.756 -3.890; O 3.116 4.251 1.760; H 3.912 4.340 2.305; H 2.497 3.700 2.295; O 2.989 3.149 -3.110; H 3.170 3.021 -2.147; H 2.017 3.053 -3.164"}], "notes_on_the_results": {"doubts": ["[Bi(C₂H₃O₂)(H₂O)₆]²⁺: In a cluster with outer waters: It has an imaginary wavenumber of 115i cm⁻¹, which was counted as real, so it may not be a minimum."]}, "run_times": ["a search by a learned potential (OrbMol-v2, with a cheap continuum), with single points by B3LYP-D4 in C-PCM water in PySCF, 2 runs (3 to 26 atoms): 18 to 560 s each on 8 vCPUs (AMD EPYC).", "relaxation of the likeliest forms by B3LYP-D4 in C-PCM water, in PySCF, 8 runs (16 to 29 atoms): 146 to 1,594 s each on 8 vCPUs (AMD EPYC, Intel Xeon).", "a search by a learned potential (OrbMol-v2, with a cheap continuum), with single points and forces by B3LYP-D4 in C-PCM water in PySCF, 3 runs (26 to 29 atoms): 790 to 1,074 s each on 8 vCPUs (AMD EPYC).", "relaxation of the likeliest forms by B3LYP-D4 in C-PCM water, in PySCF (3 atoms): 17 s on 4 vCPUs (AMD EPYC).", "vibrations by B3LYP-D4 in C-PCM water, in PySCF (3 atoms): 5 s on 4 vCPUs (AMD EPYC).", "def2-TZVPD single points in PySCF, in four functionals in SMD water, and in ωB97M-V also in C-PCM and a vacuum, 19 runs (3 to 26 atoms): 11 to 1,737 s each on 4 vCPUs (AMD EPYC).", "def2-TZVPD single points in PySCF, in four functionals in SMD water, and in ωB97M-V also in C-PCM and a vacuum, 3 runs (29 atoms): 676 to 720 s each on 8 vCPUs (AMD EPYC, Intel Xeon).", "vibrations by B3LYP-D4 in C-PCM water, in PySCF, 13 runs (16 to 29 atoms): 189 to 1,387 s each on 16 vCPUs (AMD EPYC, Intel Xeon).", "a search of outer waters by a learned potential (OrbMol-v2, with a cheap continuum), 10 runs (55 to 65 atoms): 691 to 2,134 s each on 32 vCPUs (AMD EPYC, Intel Xeon).", "relaxation with outer waters by B3LYP-D4 in C-PCM water, in PySCF, 7 runs (55 to 62 atoms): 641 to 1,743 s each on 16 vCPUs (AMD EPYC, Intel Xeon).", "def2-TZVPD single points in PySCF, in three functionals in SMD water, 10 runs (55 to 65 atoms): 654 to 1,349 s each on 32 vCPUs (AMD EPYC, Intel Xeon).", "relaxation with outer waters by B3LYP-D4 in C-PCM water, in PySCF, 3 runs (64 to 65 atoms): 836 to 889 s each on 32 vCPUs (AMD EPYC).", "vibrations with outer waters by B3LYP-D4 in C-PCM water, in PySCF, 11 runs (55 to 62 atoms): 2,098 to 4,745 s each on 32 vCPUs (AMD EPYC, Intel Xeon).", "a search for forms with more bound waters by a learned potential (OrbMol-v2, with a cheap continuum), with single points by B3LYP-D4 in C-PCM water in PySCF, 2 runs (25 to 28 atoms): 130 to 198 s each on 8 vCPUs (AMD EPYC).", "a search by a learned potential (OrbMol-v2, with a cheap continuum), with single points and forces by B3LYP-D4 in C-PCM water in PySCF, 2 runs (28 to 29 atoms): 843 to 952 s each on 16 vCPUs (AMD EPYC)."]}